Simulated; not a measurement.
{"material": "Co on CdZnTe₂(110)", "family": "semiconductors under one contact", "design": {"semiconductor": "CdZnTe2", "face": "(110)", "contact": "Co"}, "name": "Co on CdZnTe₂(110)", "semiconductor": "CdZnTe2", "semiconductor_face": "(110)", "contact": "Co", "contact_structure": "hcp", "contact_space_group": "P6_3/mmc", "spin": "collinear, started from parallel moments", "terminating_element": null, "segregated_element": null, "method": "Periodic cells of alternating semiconductor and contact, each with two interfaces and its own orientation of the contact, which takes the strain. The learned potential PET-MAD chose each cell's endings and arrangement. Our DFT code then relaxed all but the semiconductor's middle in r²SCAN (PAW, 480 eV). A barrier joins r²SCAN's Fermi level to the bulk's HSE06 band edges through the electrostatic potential in that middle, with spin–orbit coupling in the valence edge. It and the interface energy are means of the cell's two interfaces. The interface energy is against the bulk semiconductor and the strained contact, whose strain energy is r²SCAN's, at the chemical potentials given, which are in the middle of any range that is left free, and against the pure element for any added atoms. What any stress in that crystal adds to their difference is taken out. The comparison with measurements doesn't test that strain energy. The interface energy with no reservoir has each cell at the potentials that favour it least, of those that the two crystals allow with the difference between the two mixed elements held as given. A relaxation has settled once its forces are under 0.12 eV/Å and the next step promises under 0.03 eV, or once they are under 0.35 eV/Å and two steps have gained under 0.03 eV.", "check_against_measurements": {"summary": "The calculated electron barriers were compared with 84 published values, for cleanly laid metals and a few silicides on 16 semiconductors, and their difference between two semiconductors under one contact was 0.42 eV off (root mean square), or 0.38 eV without two partly finished cases. Diamond, SiC, GaN and ZnO were then set aside, as their barriers had been 0.6 to 1.2 eV off in separate checks of changing the contact, and on the other eleven it was 0.30 eV off, against 0.58 eV for predicting none, with barriers that were 0.16 eV too low on average, and nearly 0.4 eV on ZnS, ZnTe and CdTe. The difference between two contacts on one III–V crystal was worse than predicting none, and so was that between two nitrides or other such compounds on Si or Ge. On Ge, counting a later comparison, six of the seven contacts that were calculated under 0.35 eV measure 0.49 to 0.60. The ordered alloys, InAs, GaSb, AlSb, AlP, BP, BAs, BeTe, CdSe, the polar faces of CdS, compound contacts on any of these but Si and Ge, hole barriers, interface energies and the effect of changing the face are unchecked.", "properties": {"electron barrier": {"bar": "missed, with an error in a change of 0.42 eV, against a bar of 0.40 and 1.50 for predicting no change, once two partly finished cases are counted", "least_change_taken_as_resolved": "0.45 eV"}}, "failed": {"a barrier's change between two contacts on one III–V crystal": "an error in a change of 0.22 eV, against a bar of 0.40 and 0.17 for predicting no change", "a barrier's change between two nitrides or other such compounds on Si or Ge": "an error in a change of 0.36 eV, against a bar of 0.40 and 0.26 for predicting no change"}}, "notes": ["every interface is clean and at 0 K; the search lets the outer 3 to 4 Å of each crystal mix, which for a reactive metal can take up most or all of the contact, as that may be only 11 Å thick", "the search is short and can miss the lowest arrangement, and the barriers have no image lowering or band bending", "the k-mesh is shifted to leave out the zone's centre, so states at a band's very edge aren't sampled; a negative barrier means that the Fermi level lies in the band, and its size is rough", "VASP supplied the band edges' small steps from the k-mesh to the true extrema, and the spin–orbit shift", "the two mixed elements' chemical potentials differ as the energies of formation of CdTe and ZnTe do, or as nearly as the contact allows", "CdZnTe₂ is an ordered crystal, which stands for the alloy with equal parts", "a parent compound's calculated gap is 0.2 to 0.4 eV too narrow, so this crystal's is probably narrower than the real alloy's"], "caution": "Some of these results are doubtful; see the notes after them.", "electron_barrier_eV": 0.53, "hole_barrier_eV": 0.95, "hse06_band_gap_eV": 1.48, "interface_energy_J_per_m2": 1.63, "interface_energy_with_no_reservoir_J_per_m2": 1.83, "values_are": "means over the cells", "cells_without_a_result": 0, "barrier_standard_error_eV": 0.13, "barrier_standard_error_is": "from these cells' scatter", "chemical_potentials_against_the_elements_eV": {"Cd": -0.56, "Zn": -0.56, "Te": -0.56, "Co": 0.0}, "cells": [{"contact_face": "(0001)", "contact_strains_percent": [2.0, -3.9], "area_angstrom2": 57.0, "formula": "Cd12Co86Te29Zn15", "electron_barrier_eV": 0.54, "hole_barrier_eV": 0.93, "interface_energy_J_per_m2": 1.6, "rough_electron_barriers_at_the_semiconductors_upper_and_lower_faces_from_the_field_in_its_middle_eV": [0.47, 0.62], "k_mesh": [4, 4, 1], "largest_force_eV_per_angstrom": 0.099, "relaxation_settled": true, "thickest_mixed_layer_angstrom": 0.0, "contact_atoms": 86, "contact_atoms_over_3.6_angstrom_from_the_semiconductors": 58, "structure_from_the_learned_potential": {"lattice_angstrom": [[0.0, 6.376, 0.0], [-8.936, 0.0, 0.0], [4.267, -2.045, 45.951]], "species": ["Co", "Co", "Co", "Co", "Co", "Co", "Co", "Co", "Co", "Co", "Co", "Co", "Co", "Co", "Co", "Co", "Co", "Co", "Co", "Co", "Zn", "Zn", "Te", "Te", "Te", "Te", "Te", "Te", "Cd", "Cd", "Zn", "Te", "Zn", "Te", "Te", "Cd", "Te", "Cd", "Zn", "Te", "Zn", "Te", "Te", "Cd", "Te", "Cd", "Zn", "Te", "Zn", "Te", "Te", "Cd", "Te", "Cd", "Zn", "Te", "Zn", "Te", "Te", "Cd", "Te", "Cd", "Zn", "Zn", "Te", "Te", "Te", "Cd", "Te", "Cd", "Te", "Te", "Zn", "Zn", "Zn", "Te", "Co", "Co", "Co", "Co", "Co", "Co", "Co", "Co", "Co", "Co", "Co", "Co", "Co", "Co", "Co", "Co", "Co", "Co", "Co", "Co", "Co", "Co", "Co", "Co", "Co", "Co", "Co", "Co", "Co", "Co", "Co", "Co", "Co", "Co", "Co", "Co", "Co", "Co", "Co", "Co", "Co", "Co", "Co", "Co", "Co", "Co", "Co", "Co", "Co", "Co", "Co", "Co", "Co", "Co", "Co", "Co", "Co", "Co", "Co", "Co", "Co", "Co", "Co", "Co", "Co", "Co"], "cartesian_positions_angstrom": [[-1.511, 4.961, -17.451], [-8.841, 0.324, -17.438], [-2.327, 0.903, -17.451], [-3.153, 3.243, -17.442], [-7.215, 2.084, -17.421], [-3.97, 5.548, -17.424], [-0.693, 2.654, -17.417], [-5.586, 3.82, -17.411], [-4.757, 1.473, -17.414], [-6.39, 6.115, -17.391], [-7.999, 4.368, -17.379], [-7.478, 0.706, -15.543], [-2.579, 5.893, -15.555], [-1.786, 3.594, -15.544], [-5.83, 2.406, -15.539], [-1.01, 1.264, -15.525], [-3.385, 1.843, -15.538], [-6.654, 4.752, -15.394], [-8.285, 2.962, -15.338], [-5.035, 0.159, -15.343], [-9.111, 5.337, -15.291], [-4.197, 4.157, -15.29], [-1.011, 2.624, -13.462], [-3.356, 0.473, -13.478], [-6.601, 6.32, -13.418], [-6.703, 3.191, -13.414], [-8.952, 5.108, -10.18], [-4.469, 5.053, -10.134], [-6.731, 3.609, -9.532], [-2.218, 3.601, -9.501], [-4.475, -0.038, -7.842], [-6.707, 1.446, -7.817], [-8.933, -0.038, -7.849], [-2.237, 1.434, -7.805], [-4.468, 4.912, -5.585], [-6.702, 3.188, -5.585], [-8.936, 4.912, -5.585], [-2.234, 3.188, -5.585], [-4.468, 0.0, -3.351], [-6.702, 1.464, -3.351], [-8.936, 0.0, -3.351], [-2.234, 1.464, -3.351], [-4.468, 4.912, -1.117], [-6.702, 3.188, -1.117], [-8.936, 4.912, -1.117], [-2.234, 3.188, -1.117], [-4.468, 0.0, 1.117], [-6.702, 1.464, 1.117], [-8.936, 0.0, 1.117], [-2.234, 1.464, 1.117], [-4.468, 4.912, 3.351], [-6.702, 3.188, 3.351], [-8.936, 4.912, 3.351], [-2.234, 3.188, 3.351], [-4.468, 0.0, 5.585], [-6.702, 1.464, 5.585], [-8.936, 0.0, 5.585], [-2.234, 1.464, 5.585], [-4.439, 4.896, 7.81], [-6.7, 3.231, 7.771], [-8.958, 4.908, 7.813], [-2.223, 3.143, 7.835], [0.012, 0.017, 10.009], [-4.482, 0.008, 9.996], [-6.698, 1.438, 9.971], [-2.239, 1.449, 10.112], [-8.814, 4.837, 12.168], [-6.605, 3.075, 12.184], [-4.563, 4.994, 12.265], [-2.27, 3.204, 12.315], [-5.159, 1.973, 14.777], [-8.767, 2.067, 14.8], [-8.17, 5.14, 14.809], [-5.544, 5.45, 14.849], [-2.518, 2.678, 14.876], [-2.134, 5.564, 14.926], [-8.593, 3.518, 16.812], [-6.171, 2.954, 16.852], [-5.374, 0.597, 16.862], [-0.508, 5.815, 16.842], [-1.307, 1.766, 16.867], [-6.969, 5.242, 16.86], [-7.807, 1.162, 16.881], [-2.155, 4.088, 16.923], [-3.778, 2.361, 16.933], [-4.55, 4.678, 16.954], [-2.979, 0.064, 16.992], [-7.268, 3.873, 18.774], [-6.457, 1.554, 18.794], [-8.06, 6.172, 18.789], [-0.74, 4.435, 18.786], [-8.868, 2.122, 18.801], [-5.64, 5.61, 18.806], [-2.382, 2.684, 18.81], [-1.555, 0.389, 18.82], [-4.844, 3.296, 18.834], [-4.058, 0.992, 18.848], [-3.194, 5.02, 18.855], [-7.811, 1.181, 20.75], [-7.002, 5.237, 20.756], [-6.199, 2.926, 20.76], [-1.299, 1.755, 20.756], [-0.492, 5.812, 20.75], [-8.624, 3.498, 20.746], [-3.751, 2.349, 20.77], [-2.936, 6.406, 20.764], [-2.111, 4.073, 20.759], [-5.392, 0.606, 20.767], [-4.565, 4.663, 20.77], [-8.074, 6.184, 22.699], [-7.265, 3.866, 22.7], [-6.454, 1.549, 22.702], [-1.572, 0.384, 22.701], [-0.76, 4.444, 22.7], [-8.885, 2.126, 22.7], [-4.013, 0.965, 22.704], [-3.195, 5.022, 22.703], [-2.382, 2.702, 22.702], [-5.64, 5.604, 22.704], [-4.827, 3.285, 22.706], [-7.816, 1.185, 24.64], [-7.0, 5.239, 24.643], [-6.184, 2.921, 24.645], [-1.316, 1.762, 24.646], [-0.504, 5.819, 24.643], [-8.628, 3.502, 24.642], [-3.745, 2.337, 24.645], [-2.935, 6.398, 24.646], [-2.126, 4.077, 24.648], [-5.372, 0.602, 24.643], [-4.557, 4.658, 24.644], [-8.082, 6.185, 26.576], [-7.266, 3.86, 26.577], [-6.447, 1.542, 26.574], [-1.571, 0.387, 26.592], [-0.773, 4.445, 26.594], [-8.897, 2.134, 26.596], [-4.011, 0.967, 26.598], [-3.194, 5.024, 26.59], [-2.392, 2.706, 26.603], [-5.633, 5.6, 26.581], [-4.806, 3.276, 26.597]]}, "structure_relaxed_in_r2scan": {"lattice_angstrom": [[0.0, 6.376, 0.0], [-8.936, 0.0, 0.0], [4.291, -2.045, 46.554]], "species": ["Co", "Co", "Co", "Co", "Co", "Co", "Co", "Co", "Co", "Co", "Co", "Co", "Co", "Co", "Co", "Co", "Co", "Co", "Co", "Co", "Zn", "Zn", "Te", "Te", "Te", "Te", "Te", "Te", "Cd", "Cd", "Zn", "Te", "Zn", "Te", "Te", "Cd", "Te", "Cd", "Zn", "Te", "Zn", "Te", "Te", "Cd", "Te", "Cd", "Zn", "Te", "Zn", "Te", "Te", "Cd", "Te", "Cd", "Zn", "Te", "Zn", "Te", "Te", "Cd", "Te", "Cd", "Zn", "Zn", "Te", "Te", "Te", "Cd", "Te", "Cd", "Te", "Te", "Zn", "Zn", "Zn", "Te", "Co", "Co", "Co", "Co", "Co", "Co", "Co", "Co", "Co", "Co", "Co", "Co", "Co", "Co", "Co", "Co", "Co", "Co", "Co", "Co", "Co", "Co", "Co", "Co", "Co", "Co", "Co", "Co", "Co", "Co", "Co", "Co", "Co", "Co", "Co", "Co", "Co", "Co", "Co", "Co", "Co", "Co", "Co", "Co", "Co", "Co", "Co", "Co", "Co", "Co", "Co", "Co", "Co", "Co", "Co", "Co", "Co", "Co", "Co", "Co", "Co", "Co", "Co", "Co", "Co", "Co"], "cartesian_positions_angstrom": [[-1.49, 5.008, -17.564], [-8.86, 0.35, -17.535], [-2.355, 0.961, -17.559], [-3.176, 3.297, -17.538], [-7.236, 2.126, -17.501], [-3.994, 5.579, -17.515], [-0.704, 2.674, -17.481], [-5.572, 3.843, -17.502], [-4.783, 1.52, -17.524], [-6.397, 6.175, -17.511], [-8.039, 4.431, -17.466], [-7.503, 0.664, -15.591], [-2.559, 5.862, -15.637], [-1.795, 3.569, -15.588], [-5.825, 2.381, -15.574], [-0.978, 1.212, -15.522], [-3.409, 1.849, -15.608], [-6.636, 4.707, -15.512], [-8.263, 2.958, -15.414], [-4.986, 0.106, -15.428], [-9.106, 5.292, -15.228], [-4.191, 4.136, -15.247], [-1.099, 2.697, -13.367], [-3.189, 0.473, -13.449], [-6.594, 6.282, -13.368], [-6.676, 3.213, -13.328], [-8.952, 5.113, -10.17], [-4.462, 5.03, -10.141], [-6.738, 3.585, -9.588], [-2.206, 3.574, -9.554], [-4.468, -0.048, -7.865], [-6.7, 1.449, -7.824], [-8.929, -0.036, -7.855], [-2.232, 1.437, -7.808], [-4.468, 4.912, -5.585], [-6.702, 3.188, -5.585], [-8.936, 4.912, -5.585], [-2.234, 3.188, -5.585], [-4.468, 0.0, -3.351], [-6.702, 1.464, -3.351], [-8.936, 0.0, -3.351], [-2.234, 1.464, -3.351], [-4.468, 4.912, -1.117], [-6.702, 3.188, -1.117], [-8.936, 4.912, -1.117], [-2.234, 3.188, -1.117], [-4.468, 0.0, 1.117], [-6.702, 1.464, 1.117], [-8.936, 0.0, 1.117], [-2.234, 1.464, 1.117], [-4.468, 4.912, 3.351], [-6.702, 3.188, 3.351], [-8.936, 4.912, 3.351], [-2.234, 3.188, 3.351], [-4.468, 0.0, 5.585], [-6.702, 1.464, 5.585], [-8.936, 0.0, 5.585], [-2.234, 1.464, 5.585], [-4.443, 4.909, 7.794], [-6.71, 3.264, 7.765], [-8.988, 4.902, 7.776], [-2.254, 3.13, 7.851], [-0.012, 0.059, 9.936], [-4.521, 0.011, 9.995], [-6.719, 1.462, 9.936], [-2.273, 1.463, 10.131], [-8.796, 4.918, 12.07], [-6.716, 3.014, 12.23], [-4.652, 4.936, 12.199], [-2.25, 3.38, 12.224], [-5.017, 1.938, 14.639], [-8.734, 2.062, 14.578], [-8.25, 5.381, 14.733], [-5.621, 5.517, 14.745], [-2.418, 2.656, 14.878], [-2.158, 5.436, 14.864], [-8.59, 3.445, 16.853], [-6.152, 2.868, 16.847], [-5.353, 0.543, 16.875], [-0.52, 5.733, 16.925], [-1.31, 1.694, 16.936], [-6.969, 5.18, 16.839], [-7.819, 1.099, 16.839], [-2.137, 4.004, 17.011], [-3.75, 2.271, 16.971], [-4.538, 4.597, 16.931], [-2.951, -0.024, 17.031], [-7.237, 3.776, 18.84], [-6.44, 1.455, 18.824], [-8.046, 6.085, 18.857], [-0.718, 4.336, 18.89], [-8.842, 2.03, 18.847], [-5.617, 5.511, 18.861], [-2.364, 2.591, 18.916], [-1.538, 0.286, 18.913], [-4.824, 3.193, 18.887], [-4.014, 0.877, 18.926], [-3.183, 4.92, 18.931], [-7.803, 1.166, 20.934], [-6.992, 5.224, 20.934], [-6.185, 2.908, 20.938], [-1.292, 1.754, 20.966], [-0.488, 5.806, 20.957], [-8.609, 3.48, 20.945], [-3.746, 2.337, 20.966], [-2.93, 6.398, 20.957], [-2.115, 4.072, 20.962], [-5.383, 0.593, 20.951], [-4.563, 4.654, 20.968], [-8.046, 6.115, 22.926], [-7.235, 3.8, 22.923], [-6.426, 1.481, 22.926], [-1.55, 0.317, 22.939], [-0.735, 4.371, 22.933], [-8.856, 2.054, 22.942], [-3.992, 0.895, 22.933], [-3.173, 4.956, 22.937], [-2.363, 2.637, 22.929], [-5.617, 5.537, 22.936], [-4.803, 3.215, 22.941], [-7.804, 1.191, 24.99], [-6.998, 5.247, 25.0], [-6.187, 2.934, 24.987], [-1.321, 1.779, 24.995], [-0.505, 5.834, 24.984], [-8.619, 3.517, 24.975], [-3.734, 2.347, 24.993], [-2.935, 6.408, 25.008], [-2.124, 4.089, 25.001], [-5.374, 0.618, 24.986], [-4.557, 4.677, 24.98], [-8.063, 6.15, 26.974], [-7.251, 3.821, 27.005], [-6.428, 1.5, 26.996], [-1.56, 0.35, 26.99], [-0.743, 4.405, 26.96], [-8.875, 2.087, 26.929], [-4.0, 0.931, 26.982], [-3.183, 4.987, 27.012], [-2.379, 2.664, 27.042], [-5.618, 5.563, 26.971], [-4.801, 3.241, 26.924]]}}, {"contact_face": "(10-11)", "contact_strains_percent": [3.2, -1.9], "area_angstrom2": 57.0, "formula": "Cd13Co69Te29Zn12", "electron_barrier_eV": 0.3, "hole_barrier_eV": 1.18, "interface_energy_J_per_m2": 1.6, "rough_electron_barriers_at_the_semiconductors_upper_and_lower_faces_from_the_field_in_its_middle_eV": [0.08, 0.52], "k_mesh": [4, 4, 1], "largest_force_eV_per_angstrom": 0.098, "relaxation_settled": true, "thickest_mixed_layer_angstrom": 0.3, "contact_atoms": 69, "contact_atoms_over_3.6_angstrom_from_the_semiconductors": 44, "structure_from_the_learned_potential": {"lattice_angstrom": [[4.468, 6.376, 0.0], [-4.468, 6.376, 0.0], [-0.802, -2.971, 43.492]], "species": ["Co", "Co", "Co", "Co", "Co", "Co", "Co", "Co", "Co", "Co", "Co", "Co", "Co", "Zn", "Co", "Co", "Co", "Co", "Co", "Co", "Te", "Te", "Te", "Te", "Te", "Te", "Cd", "Cd", "Zn", "Te", "Zn", "Te", "Te", "Cd", "Te", "Cd", "Zn", "Te", "Zn", "Te", "Te", "Cd", "Te", "Cd", "Zn", "Te", "Zn", "Te", "Te", "Cd", "Te", "Cd", "Zn", "Te", "Zn", "Te", "Te", "Cd", "Te", "Cd", "Zn", "Zn", "Te", "Te", "Cd", "Te", "Te", "Cd", "Cd", "Zn", "Te", "Te", "Te", "Co", "Co", "Co", "Co", "Co", "Co", "Co", "Co", "Co", "Co", "Co", "Co", "Co", "Co", "Co", "Co", "Co", "Co", "Co", "Co", "Co", "Co", "Co", "Co", "Co", "Co", "Co", "Co", "Co", "Co", "Co", "Co", "Co", "Co", "Co", "Co", "Co", "Co", "Co", "Co", "Co", "Co", "Co", "Co", "Co", "Co", "Co", "Co", "Co", "Co"], "cartesian_positions_angstrom": [[-2.179, 8.618, -17.762], [-2.218, 6.052, -17.732], [2.259, 4.77, -17.712], [2.225, 7.369, -17.702], [-2.199, 3.528, -17.666], [0.194, 1.016, -17.42], [-4.271, 4.768, -17.393], [0.22, 8.657, -17.381], [0.201, 3.527, -17.369], [0.238, 6.02, -17.355], [3.27, 6.088, -15.994], [-1.224, 9.898, -15.893], [-1.199, 2.224, -15.882], [-1.206, 7.244, -15.809], [-1.207, 4.716, -15.75], [1.227, 2.197, -15.686], [-3.366, 6.123, -15.688], [-3.301, 3.585, -15.514], [1.24, 4.802, -15.511], [1.222, 7.401, -15.486], [0.012, 3.307, -13.941], [-0.207, 8.774, -13.873], [2.38, 6.111, -13.766], [-2.606, 5.153, -13.671], [-0.013, 11.454, -10.165], [0.005, 5.093, -10.184], [-2.232, 3.653, -9.478], [2.223, 3.625, -9.477], [-4.477, 6.338, -7.854], [-2.241, 7.81, -7.807], [0.004, 6.338, -7.86], [2.23, 7.824, -7.814], [0.0, 11.288, -5.585], [2.234, 3.188, -5.585], [0.0, 4.912, -5.585], [2.234, 9.564, -5.585], [-4.468, 6.376, -3.351], [-2.234, 7.841, -3.351], [0.0, 6.376, -3.351], [2.234, 7.841, -3.351], [0.0, 11.288, -1.117], [2.234, 3.188, -1.117], [0.0, 4.912, -1.117], [2.234, 9.564, -1.117], [-4.468, 6.376, 1.117], [-2.234, 7.841, 1.117], [0.0, 6.376, 1.117], [2.234, 7.841, 1.117], [0.0, 11.288, 3.351], [2.234, 3.188, 3.351], [0.0, 4.912, 3.351], [2.234, 9.564, 3.351], [-4.468, 6.376, 5.585], [-2.234, 7.841, 5.585], [0.0, 6.376, 5.585], [2.234, 7.841, 5.585], [0.003, 11.263, 7.794], [2.241, 3.176, 7.792], [0.007, 4.893, 7.826], [2.243, 9.544, 7.812], [-0.024, 0.016, 9.939], [0.022, 6.377, 10.004], [-2.232, 7.782, 10.03], [2.231, 7.851, 10.118], [2.241, 3.259, 12.052], [0.031, 11.275, 12.136], [-0.005, 4.91, 12.26], [2.25, 9.516, 12.378], [3.878, 5.77, 14.734], [0.344, 5.56, 14.827], [2.262, 8.366, 15.083], [-2.184, 6.588, 15.122], [2.257, 3.274, 15.139], [0.936, 1.789, 16.679], [0.95, 6.94, 16.725], [0.91, 9.515, 16.799], [0.911, 4.399, 16.811], [-3.541, 5.577, 16.839], [-1.107, 8.192, 16.952], [3.357, 6.925, 17.067], [-1.104, 3.118, 17.064], [-1.108, 10.774, 17.081], [-1.085, 5.611, 17.086], [1.908, 5.674, 18.533], [1.92, 3.074, 18.535], [-2.544, 6.932, 18.536], [1.925, 8.207, 18.543], [-2.545, 4.354, 18.555], [-0.128, 1.828, 18.848], [-0.131, 6.937, 18.847], [-0.154, 9.466, 18.873], [-0.157, 12.033, 18.894], [-0.135, 4.359, 18.897], [2.906, 6.948, 20.35], [2.899, 4.364, 20.341], [-1.557, 8.187, 20.352], [-1.554, 5.656, 20.342], [-1.554, 3.089, 20.365], [-3.61, 6.933, 20.68], [0.856, 10.746, 20.688], [0.848, 8.204, 20.676], [0.859, 5.66, 20.685], [0.86, 3.081, 20.688], [3.916, 5.649, 22.151], [-0.553, 9.473, 22.165], [-0.544, 6.933, 22.165], [-0.547, 4.375, 22.165], [-0.54, 1.816, 22.181], [-2.599, 5.646, 22.485], [1.87, 9.469, 22.496], [1.868, 6.932, 22.483], [1.866, 4.382, 22.49], [-2.601, 8.199, 22.488], [0.459, 10.754, 23.963], [0.464, 8.185, 23.976], [0.464, 5.658, 23.979], [0.457, 3.102, 23.972], [0.462, 0.55, 23.97], [-1.582, 4.354, 24.32], [2.88, 8.201, 24.32], [2.86, 5.672, 24.279], [-1.6, 9.476, 24.308], [-1.592, 6.928, 24.282]]}, "structure_relaxed_in_r2scan": {"lattice_angstrom": [[4.468, 6.376, 0.0], [-4.468, 6.376, 0.0], [-0.982, -2.954, 44.194]], "species": ["Co", "Co", "Co", "Co", "Co", "Co", "Co", "Co", "Co", "Co", "Co", "Co", "Co", "Zn", "Co", "Co", "Co", "Co", "Co", "Co", "Te", "Te", "Te", "Te", "Te", "Te", "Cd", "Cd", "Zn", "Te", "Zn", "Te", "Te", "Cd", "Te", "Cd", "Zn", "Te", "Zn", "Te", "Te", "Cd", "Te", "Cd", "Zn", "Te", "Zn", "Te", "Te", "Cd", "Te", "Cd", "Zn", "Te", "Zn", "Te", "Te", "Cd", "Te", "Cd", "Zn", "Zn", "Te", "Te", "Cd", "Te", "Te", "Cd", "Cd", "Zn", "Te", "Te", "Te", "Co", "Co", "Co", "Co", "Co", "Co", "Co", "Co", "Co", "Co", "Co", "Co", "Co", "Co", "Co", "Co", "Co", "Co", "Co", "Co", "Co", "Co", "Co", "Co", "Co", "Co", "Co", "Co", "Co", "Co", "Co", "Co", "Co", "Co", "Co", "Co", "Co", "Co", "Co", "Co", "Co", "Co", "Co", "Co", "Co", "Co", "Co", "Co", "Co", "Co"], "cartesian_positions_angstrom": [[-2.168, 8.581, -17.946], [-2.188, 5.963, -17.896], [2.262, 4.721, -17.984], [2.263, 7.298, -17.951], [-2.161, 3.466, -17.87], [0.249, 0.943, -17.669], [-4.222, 4.686, -17.608], [0.264, 8.57, -17.564], [0.256, 3.458, -17.559], [0.271, 5.962, -17.52], [3.25, 6.002, -16.198], [-1.224, 9.876, -16.09], [-1.188, 2.138, -16.059], [-1.193, 7.184, -15.94], [-1.246, 4.671, -15.928], [1.226, 2.143, -15.768], [-3.421, 6.068, -15.819], [-3.26, 3.44, -15.59], [1.243, 4.695, -15.65], [1.268, 7.338, -15.634], [-0.136, 3.303, -13.96], [-0.358, 8.584, -13.922], [2.543, 5.992, -13.84], [-2.632, 5.213, -13.679], [-0.012, 11.449, -10.155], [-0.0, 5.097, -10.189], [-2.228, 3.619, -9.531], [2.215, 3.607, -9.521], [-4.476, 6.329, -7.864], [-2.239, 7.818, -7.804], [0.0, 6.329, -7.878], [2.232, 7.827, -7.809], [0.0, 11.288, -5.585], [2.234, 3.188, -5.585], [0.0, 4.912, -5.585], [2.234, 9.564, -5.585], [-4.468, 6.376, -3.351], [-2.234, 7.841, -3.351], [0.0, 6.376, -3.351], [2.234, 7.841, -3.351], [0.0, 11.288, -1.117], [2.234, 3.188, -1.117], [0.0, 4.912, -1.117], [2.234, 9.564, -1.117], [-4.468, 6.376, 1.117], [-2.234, 7.841, 1.117], [0.0, 6.376, 1.117], [2.234, 7.841, 1.117], [0.0, 11.288, 3.351], [2.234, 3.188, 3.351], [0.0, 4.912, 3.351], [2.234, 9.564, 3.351], [-4.468, 6.376, 5.585], [-2.234, 7.841, 5.585], [0.0, 6.376, 5.585], [2.234, 7.841, 5.585], [0.013, 11.276, 7.781], [2.247, 3.176, 7.818], [0.023, 4.916, 7.825], [2.257, 9.554, 7.829], [-0.011, 0.011, 9.958], [0.073, 6.395, 10.031], [-2.206, 7.781, 10.025], [2.27, 7.892, 10.114], [2.273, 3.22, 12.105], [0.019, 11.298, 12.135], [0.081, 4.944, 12.268], [2.283, 9.618, 12.382], [3.834, 5.759, 14.822], [0.386, 5.502, 14.892], [2.359, 8.288, 14.964], [-2.213, 6.385, 15.04], [2.366, 3.235, 15.112], [0.962, 1.764, 16.781], [0.965, 6.938, 16.848], [0.967, 9.438, 16.886], [0.894, 4.286, 16.923], [-3.526, 5.545, 16.991], [-1.092, 8.142, 17.206], [3.383, 6.916, 17.292], [-1.098, 3.017, 17.251], [-1.056, 10.692, 17.261], [-1.054, 5.583, 17.198], [1.93, 5.614, 18.688], [1.915, 3.02, 18.734], [-2.555, 6.9, 18.747], [1.903, 8.158, 18.779], [-2.508, 4.315, 18.743], [-0.121, 1.782, 19.099], [-0.134, 6.867, 19.091], [-0.126, 9.422, 19.083], [-0.135, 11.973, 19.148], [-0.123, 4.336, 19.138], [2.9, 6.875, 20.602], [2.879, 4.316, 20.6], [-1.557, 8.15, 20.599], [-1.566, 5.607, 20.61], [-1.565, 3.043, 20.619], [-3.623, 6.878, 21.017], [0.839, 10.693, 21.014], [0.833, 8.149, 21.012], [0.846, 5.606, 21.006], [0.845, 3.049, 21.013], [3.847, 5.593, 22.473], [-0.623, 9.423, 22.48], [-0.619, 6.876, 22.484], [-0.614, 4.329, 22.479], [-0.62, 1.77, 22.484], [-2.664, 5.592, 22.891], [1.808, 9.422, 22.889], [1.795, 6.876, 22.884], [1.799, 4.328, 22.892], [-2.669, 8.15, 22.892], [0.348, 10.692, 24.348], [0.354, 8.158, 24.368], [0.318, 5.614, 24.377], [0.317, 3.053, 24.365], [0.327, 0.475, 24.36], [-1.715, 4.309, 24.788], [2.762, 8.143, 24.763], [2.744, 5.623, 24.744], [-1.719, 9.421, 24.748], [-1.708, 6.866, 24.746]]}}, {"contact_face": "(0001)", "contact_strains_percent": [-0.8, -4.1], "area_angstrom2": 85.5, "formula": "Cd18Co117Te42Zn21", "electron_barrier_eV": 0.74, "hole_barrier_eV": 0.73, "interface_energy_J_per_m2": 1.67, "rough_electron_barriers_at_the_semiconductors_upper_and_lower_faces_from_the_field_in_its_middle_eV": [0.94, 0.54], "k_mesh": [4, 2, 1], "largest_force_eV_per_angstrom": 0.062, "relaxation_settled": true, "thickest_mixed_layer_angstrom": 0.0, "contact_atoms": 117, "contact_atoms_over_3.6_angstrom_from_the_semiconductors": 79, "structure_from_the_learned_potential": {"lattice_angstrom": [[0.0, 6.376, 0.0], [-13.403, 0.0, 0.0], [6.473, 2.138, 43.055]], "species": ["Co", "Co", "Co", "Co", "Co", "Co", "Co", "Co", "Co", "Co", "Co", "Co", "Co", "Co", "Co", "Co", "Co", "Co", "Co", "Co", "Co", "Co", "Co", "Co", "Co", "Co", "Co", "Co", "Co", "Co", "Co", "Co", "Co", "Zn", "Te", "Te", "Te", "Zn", "Zn", "Te", "Te", "Te", "Cd", "Te", "Te", "Cd", "Cd", "Zn", "Te", "Zn", "Te", "Zn", "Te", "Te", "Cd", "Te", "Cd", "Te", "Cd", "Zn", "Te", "Zn", "Te", "Zn", "Te", "Te", "Cd", "Te", "Cd", "Te", "Cd", "Zn", "Te", "Zn", "Te", "Zn", "Te", "Te", "Cd", "Te", "Cd", "Te", "Cd", "Zn", "Te", "Zn", "Te", "Zn", "Te", "Te", "Cd", "Te", "Cd", "Te", "Cd", "Zn", "Zn", "Te", "Zn", "Te", "Te", "Cd", "Cd", "Te", "Te", "Te", "Cd", "Te", "Te", "Te", "Zn", "Te", "Zn", "Zn", "Co", "Co", "Co", "Co", "Co", "Co", "Co", "Co", "Co", "Co", "Co", "Co", "Co", "Co", "Co", "Co", "Co", "Co", "Co", "Co", "Co", "Co", "Co", "Co", "Co", "Co", "Co", "Co", "Co", "Co", "Co", "Co", "Co", "Co", "Co", "Co", "Co", "Co", "Co", "Co", "Co", "Co", "Co", "Co", "Co", "Co", "Co", "Co", "Co", "Co", "Co", "Co", "Co", "Co", "Co", "Co", "Co", "Co", "Co", "Co", "Co", "Co", "Co", "Co", "Co", "Co", "Co", "Co", "Co", "Co", "Co", "Co", "Co", "Co", "Co", "Co", "Co", "Co", "Co", "Co", "Co", "Co", "Co", "Co"], "cartesian_positions_angstrom": [[-0.133, 5.488, -16.75], [-1.736, 3.595, -16.745], [-2.527, 5.845, -16.731], [-6.465, 4.346, -16.72], [-7.256, 0.224, -16.716], [-3.334, 1.691, -16.727], [-4.108, 3.973, -16.725], [-8.838, 4.718, -16.706], [-4.874, 6.234, -16.717], [-0.96, 1.349, -16.719], [-5.682, 2.097, -16.712], [-12.779, 3.214, -16.712], [-9.649, 0.606, -16.703], [-8.056, 2.462, -16.702], [-10.423, 2.859, -16.689], [-11.184, 5.11, -16.688], [-11.988, 0.972, -16.685], [-1.4, 4.977, -14.855], [-12.514, 4.566, -14.841], [-3.056, 3.054, -14.846], [-8.562, 6.129, -14.809], [-6.166, 5.7, -14.808], [-7.758, 3.832, -14.788], [-9.332, 1.961, -14.773], [-13.295, 0.444, -14.766], [-2.275, 0.826, -14.766], [-3.811, 5.327, -14.764], [-5.399, 3.454, -14.762], [-6.996, 1.59, -14.752], [-0.671, 2.735, -14.754], [-4.614, 1.196, -14.744], [-11.737, 2.347, -14.733], [-10.944, 0.102, -14.694], [-10.147, 4.231, -14.463], [-2.546, 4.33, -12.849], [-7.524, 5.278, -12.8], [-1.002, 1.377, -12.721], [-12.43, 5.656, -12.72], [-4.76, 6.065, -12.647], [-10.529, 1.552, -12.64], [-5.8, 2.186, -12.638], [-13.192, 4.913, -10.151], [-11.11, 2.988, -10.104], [-4.564, 5.144, -9.981], [-9.074, 4.869, -9.905], [-6.743, 3.333, -9.917], [-2.235, 3.558, -9.802], [-8.968, -0.043, -7.766], [-11.17, 1.433, -7.81], [-4.484, 0.119, -7.719], [-6.751, 1.479, -7.837], [-13.342, -0.034, -7.834], [-2.184, 1.492, -7.908], [-8.936, 4.912, -5.585], [-11.169, 3.188, -5.585], [-4.468, 4.912, -5.585], [-6.702, 3.188, -5.585], [-13.403, 4.912, -5.585], [-2.234, 3.188, -5.585], [-8.936, 0.0, -3.351], [-11.169, 1.464, -3.351], [-4.468, 0.0, -3.351], [-6.702, 1.464, -3.351], [-13.403, 0.0, -3.351], [-2.234, 1.464, -3.351], [-8.936, 4.912, -1.117], [-11.169, 3.188, -1.117], [-4.468, 4.912, -1.117], [-6.702, 3.188, -1.117], [-13.403, 4.912, -1.117], [-2.234, 3.188, -1.117], [-8.936, 0.0, 1.117], [-11.169, 1.464, 1.117], [-4.468, 0.0, 1.117], [-6.702, 1.464, 1.117], [-13.403, 0.0, 1.117], [-2.234, 1.464, 1.117], [-8.936, 4.912, 3.351], [-11.169, 3.188, 3.351], [-4.468, 4.912, 3.351], [-6.702, 3.188, 3.351], [-13.403, 4.912, 3.351], [-2.234, 3.188, 3.351], [-8.936, 0.0, 5.585], [-11.169, 1.464, 5.585], [-4.468, 0.0, 5.585], [-6.702, 1.464, 5.585], [-13.403, 0.0, 5.585], [-2.234, 1.464, 5.585], [-8.852, 4.908, 7.803], [-11.089, 3.225, 7.779], [-4.502, 4.912, 7.812], [-6.676, 3.066, 7.918], [-13.387, 4.88, 7.781], [-2.274, 3.206, 7.805], [-13.346, 0.163, 9.838], [-4.638, 0.036, 10.018], [-11.044, 1.432, 9.966], [-8.662, -0.03, 10.033], [-2.268, 1.387, 10.002], [-6.666, 1.625, 10.31], [-10.988, 3.459, 11.834], [-2.222, 3.339, 11.954], [-13.37, 5.027, 12.039], [-4.715, 4.584, 12.087], [-8.949, 5.197, 12.389], [-6.93, 4.151, 14.139], [-3.606, 1.405, 14.471], [-7.084, 1.103, 14.489], [-0.527, 2.325, 14.507], [-3.961, 4.931, 14.542], [-10.429, 2.267, 14.553], [-13.411, 5.483, 14.601], [-9.968, 5.237, 16.196], [-2.082, 1.853, 16.402], [-6.809, 2.644, 16.454], [-0.504, 3.772, 16.486], [-11.572, 3.337, 16.505], [-3.642, 6.337, 16.51], [-8.388, 0.747, 16.545], [-9.157, 2.997, 16.54], [-6.004, 0.333, 16.556], [-4.452, 2.278, 16.571], [-13.097, 1.4, 16.585], [-5.261, 4.482, 16.577], [-2.864, 4.111, 16.592], [-10.764, 1.067, 16.618], [-7.579, 4.873, 16.619], [-1.28, 5.967, 16.626], [-12.326, 5.575, 16.682], [-10.255, 3.868, 18.459], [-0.791, 2.355, 18.474], [-3.935, 4.986, 18.474], [-7.878, 3.497, 18.466], [-2.375, 0.502, 18.476], [-3.149, 2.734, 18.48], [-7.09, 1.244, 18.479], [-4.721, 0.869, 18.484], [-8.689, 5.74, 18.482], [-5.531, 3.12, 18.486], [-1.575, 4.607, 18.495], [-11.828, 1.981, 18.501], [-12.622, 4.213, 18.501], [-9.459, 1.615, 18.498], [-6.299, 5.377, 18.511], [-11.023, 6.099, 18.528], [-13.414, 0.102, 18.537], [-13.126, 1.477, 20.462], [-12.34, 5.596, 20.476], [-11.546, 3.354, 20.455], [-2.086, 1.853, 20.445], [-1.311, 5.976, 20.472], [-0.518, 3.721, 20.459], [-4.452, 2.23, 20.457], [-3.666, 6.353, 20.451], [-2.879, 4.099, 20.46], [-6.819, 2.603, 20.446], [-6.028, 0.359, 20.452], [-5.239, 4.48, 20.46], [-9.181, 2.985, 20.444], [-8.392, 0.73, 20.446], [-7.607, 4.855, 20.458], [-10.757, 1.104, 20.464], [-9.969, 5.22, 20.444], [-13.404, 0.109, 22.422], [-12.616, 4.233, 22.416], [-11.826, 1.986, 22.414], [-2.367, 0.488, 22.421], [-1.578, 4.61, 22.423], [-0.791, 2.359, 22.421], [-4.725, 0.862, 22.416], [-3.94, 4.989, 22.42], [-3.153, 2.736, 22.421], [-7.091, 1.238, 22.41], [-6.303, 5.363, 22.416], [-5.515, 3.113, 22.416], [-9.456, 1.612, 22.407], [-8.67, 5.738, 22.408], [-7.881, 3.487, 22.407], [-11.036, 6.11, 22.418], [-10.247, 3.859, 22.412], [-13.125, 1.474, 24.375], [-12.338, 5.6, 24.38], [-11.553, 3.353, 24.365], [-2.093, 1.854, 24.385], [-1.302, 5.977, 24.38], [-0.51, 3.725, 24.381], [-4.455, 2.227, 24.382], [-3.663, 6.353, 24.406], [-2.879, 4.106, 24.382], [-6.812, 2.612, 24.371], [-6.02, 0.35, 24.366], [-5.237, 4.478, 24.38], [-9.179, 2.973, 24.367], [-8.388, 0.725, 24.36], [-7.607, 4.85, 24.37], [-10.759, 1.101, 24.368], [-9.971, 5.223, 24.364]]}, "structure_relaxed_in_r2scan": {"lattice_angstrom": [[0.0, 6.376, 0.0], [-13.403, 0.0, 0.0], [6.515, 2.083, 43.826]], "species": ["Co", "Co", "Co", "Co", "Co", "Co", "Co", "Co", "Co", "Co", "Co", "Co", "Co", "Co", "Co", "Co", "Co", "Co", "Co", "Co", "Co", "Co", "Co", "Co", "Co", "Co", "Co", "Co", "Co", "Co", "Co", "Co", "Co", "Zn", "Te", "Te", "Te", "Zn", "Zn", "Te", "Te", "Te", "Cd", "Te", "Te", "Cd", "Cd", "Zn", "Te", "Zn", "Te", "Zn", "Te", "Te", "Cd", "Te", "Cd", "Te", "Cd", "Zn", "Te", "Zn", "Te", "Zn", "Te", "Te", "Cd", "Te", "Cd", "Te", "Cd", "Zn", "Te", "Zn", "Te", "Zn", "Te", "Te", "Cd", "Te", "Cd", "Te", "Cd", "Zn", "Te", "Zn", "Te", "Zn", "Te", "Te", "Cd", "Te", "Cd", "Te", "Cd", "Zn", "Zn", "Te", "Zn", "Te", "Te", "Cd", "Cd", "Te", "Te", "Te", "Cd", "Te", "Te", "Te", "Zn", "Te", "Zn", "Zn", "Co", "Co", "Co", "Co", "Co", "Co", "Co", "Co", "Co", "Co", "Co", "Co", "Co", "Co", "Co", "Co", "Co", "Co", "Co", "Co", "Co", "Co", "Co", "Co", "Co", "Co", "Co", "Co", "Co", "Co", "Co", "Co", "Co", "Co", "Co", "Co", "Co", "Co", "Co", "Co", "Co", "Co", "Co", "Co", "Co", "Co", "Co", "Co", "Co", "Co", "Co", "Co", "Co", "Co", "Co", "Co", "Co", "Co", "Co", "Co", "Co", "Co", "Co", "Co", "Co", "Co", "Co", "Co", "Co", "Co", "Co", "Co", "Co", "Co", "Co", "Co", "Co", "Co", "Co", "Co", "Co", "Co", "Co", "Co"], "cartesian_positions_angstrom": [[-0.298, 5.568, -17.014], [-1.893, 3.665, -16.976], [-2.673, 5.918, -16.963], [-6.616, 4.426, -16.945], [-7.411, 0.303, -16.948], [-3.472, 1.778, -16.954], [-4.276, 4.044, -16.953], [-9.009, 4.79, -16.942], [-5.035, 6.305, -16.961], [-1.107, 1.428, -16.918], [-5.847, 2.171, -16.869], [-12.954, 3.29, -16.984], [-9.799, 0.688, -16.941], [-8.205, 2.535, -16.971], [-10.581, 2.959, -16.888], [-11.322, 5.184, -16.928], [-12.134, 1.061, -16.876], [-1.509, 5.036, -15.056], [-12.588, 4.644, -15.008], [-3.169, 3.144, -15.026], [-8.699, 6.171, -14.985], [-6.283, 5.774, -15.007], [-7.909, 3.881, -15.006], [-9.458, 2.043, -14.963], [-13.424, 0.518, -14.942], [-2.383, 0.901, -14.926], [-3.939, 5.404, -14.978], [-5.541, 3.512, -14.852], [-7.129, 1.642, -14.853], [-0.775, 2.806, -14.882], [-4.728, 1.271, -14.917], [-11.83, 2.427, -14.855], [-11.084, 0.139, -14.825], [-10.257, 4.289, -14.432], [-2.692, 4.466, -12.944], [-7.614, 5.227, -12.913], [-1.098, 1.461, -12.717], [-12.558, 5.879, -12.761], [-4.894, 6.042, -12.674], [-10.526, 1.609, -12.658], [-5.831, 2.126, -12.587], [-13.226, 4.917, -10.229], [-11.108, 3.073, -10.085], [-4.552, 5.093, -9.971], [-9.04, 4.92, -9.912], [-6.756, 3.355, -9.856], [-2.232, 3.473, -9.935], [-8.969, -0.031, -7.762], [-11.178, 1.443, -7.823], [-4.465, 0.096, -7.74], [-6.734, 1.46, -7.812], [-13.348, -0.054, -7.888], [-2.178, 1.496, -7.915], [-8.936, 4.912, -5.585], [-11.169, 3.188, -5.585], [-4.468, 4.912, -5.585], [-6.702, 3.188, -5.585], [-13.403, 4.912, -5.585], [-2.234, 3.188, -5.585], [-8.936, 0.0, -3.351], [-11.169, 1.464, -3.351], [-4.468, 0.0, -3.351], [-6.702, 1.464, -3.351], [-13.403, 0.0, -3.351], [-2.234, 1.464, -3.351], [-8.936, 4.912, -1.117], [-11.169, 3.188, -1.117], [-4.468, 4.912, -1.117], [-6.702, 3.188, -1.117], [-13.403, 4.912, -1.117], [-2.234, 3.188, -1.117], [-8.936, 0.0, 1.117], [-11.169, 1.464, 1.117], [-4.468, 0.0, 1.117], [-6.702, 1.464, 1.117], [-13.403, 0.0, 1.117], [-2.234, 1.464, 1.117], [-8.936, 4.912, 3.351], [-11.169, 3.188, 3.351], [-4.468, 4.912, 3.351], [-6.702, 3.188, 3.351], [-13.403, 4.912, 3.351], [-2.234, 3.188, 3.351], [-8.936, 0.0, 5.585], [-11.169, 1.464, 5.585], [-4.468, 0.0, 5.585], [-6.702, 1.464, 5.585], [-13.403, 0.0, 5.585], [-2.234, 1.464, 5.585], [-8.841, 4.898, 7.803], [-11.086, 3.228, 7.794], [-4.486, 4.917, 7.825], [-6.656, 3.062, 7.928], [-13.38, 4.883, 7.792], [-2.267, 3.201, 7.821], [-13.319, 0.156, 9.872], [-4.619, 0.026, 10.068], [-11.019, 1.42, 9.964], [-8.645, -0.038, 10.039], [-2.242, 1.388, 10.014], [-6.657, 1.62, 10.311], [-10.961, 3.353, 11.923], [-2.145, 3.388, 11.929], [-13.283, 5.021, 12.101], [-4.677, 4.545, 12.071], [-8.982, 5.183, 12.414], [-6.996, 4.216, 14.176], [-3.659, 1.473, 14.434], [-6.923, 1.258, 14.32], [-0.583, 2.196, 14.474], [-4.155, 5.129, 14.534], [-10.321, 1.91, 14.563], [-13.258, 5.338, 14.697], [-10.048, 5.204, 15.904], [-2.148, 1.823, 16.612], [-6.872, 2.688, 16.538], [-0.562, 3.695, 16.579], [-11.585, 3.256, 16.481], [-3.698, 6.352, 16.61], [-8.475, 0.759, 16.425], [-9.221, 3.042, 16.633], [-6.102, 0.365, 16.591], [-4.519, 2.283, 16.666], [-13.168, 1.312, 16.707], [-5.352, 4.51, 16.638], [-2.95, 4.114, 16.656], [-10.813, 0.946, 16.82], [-7.718, 4.898, 16.712], [-1.32, 5.904, 16.748], [-12.293, 5.463, 16.871], [-10.416, 3.952, 18.504], [-0.913, 2.349, 18.628], [-4.067, 5.005, 18.632], [-8.015, 3.563, 18.682], [-2.49, 0.495, 18.643], [-3.273, 2.736, 18.632], [-7.235, 1.3, 18.525], [-4.858, 0.884, 18.614], [-8.858, 5.828, 18.548], [-5.656, 3.139, 18.64], [-1.707, 4.593, 18.669], [-11.954, 2.024, 18.652], [-12.782, 4.208, 18.767], [-9.58, 1.71, 18.678], [-6.437, 5.422, 18.646], [-11.172, 6.144, 18.836], [-13.534, 0.102, 18.753], [-13.178, 1.482, 20.748], [-12.405, 5.596, 20.792], [-11.578, 3.361, 20.705], [-2.14, 1.848, 20.731], [-1.368, 5.968, 20.751], [-0.577, 3.715, 20.771], [-4.507, 2.245, 20.717], [-3.73, 6.362, 20.731], [-2.944, 4.105, 20.747], [-6.882, 2.612, 20.709], [-6.094, 0.383, 20.699], [-5.306, 4.494, 20.713], [-9.24, 3.004, 20.689], [-8.444, 0.736, 20.661], [-7.655, 4.875, 20.702], [-10.809, 1.113, 20.758], [-10.011, 5.22, 20.727], [-13.509, 0.118, 22.783], [-12.717, 4.235, 22.776], [-11.93, 1.998, 22.776], [-2.471, 0.499, 22.778], [-1.682, 4.622, 22.788], [-0.901, 2.361, 22.807], [-4.832, 0.884, 22.731], [-4.048, 5.001, 22.757], [-3.256, 2.748, 22.78], [-7.193, 1.254, 22.76], [-6.403, 5.385, 22.768], [-5.617, 3.134, 22.742], [-9.549, 1.633, 22.761], [-8.771, 5.757, 22.742], [-7.987, 3.508, 22.757], [-11.139, 6.123, 22.801], [-10.349, 3.873, 22.803], [-13.18, 1.487, 24.812], [-12.403, 5.603, 24.816], [-11.611, 3.367, 24.809], [-2.152, 1.862, 24.845], [-1.364, 5.993, 24.835], [-0.563, 3.736, 24.806], [-4.519, 2.228, 24.822], [-3.732, 6.354, 24.774], [-2.941, 4.116, 24.831], [-6.869, 2.624, 24.794], [-6.07, 0.359, 24.812], [-5.29, 4.48, 24.844], [-9.231, 2.989, 24.802], [-8.447, 0.736, 24.779], [-7.662, 4.863, 24.778], [-10.811, 1.116, 24.791], [-10.024, 5.24, 24.796]]}}], "notes_on_the_results": {"notes": ["in cell 2 the two interfaces together are rich in the semiconductor's anions, as the search could choose among a face's endings and add atoms; a real contact with fewer to draw on could have another barrier", "at electron barriers under 0.16 eV the Fermi level is inside r²SCAN's own conduction band, whose electrons may hold the barrier up", "the search could add or remove atoms at the chemical potentials given, as if from a reservoir, and the interface energy includes what that gained; had the two crystals been their only source, with pure elements left over or the alloy's proportions shifted, the same cells would give 1.83 J/m², or less if those elements reacted in turn", "the learned potential has no spin; in r²SCAN the moments were started parallel, and some may have turned over; no other start was tried, though another order may lie lower, and the real crystal may be antiferromagnetic or nonmagnetic"]}, "run_times": ["structure search with the learned potential PET-MAD, 3 runs (123 to 198 atoms): 957 to 1,552 s each on 16 vCPUs (AMD EPYC).", "r²SCAN relaxation in our DFT code, 2 runs (123 to 142 atoms): 1,328 to 1,893 s each on 16 vCPUs (AMD EPYC, Intel Xeon).", "r²SCAN single point in our DFT code (142 atoms): 14,615 s on 60 vCPUs (Intel Xeon).", "r²SCAN single point in our DFT code, 2 runs (123 to 198 atoms): 476 to 629 s each on 60 vCPUs (AMD EPYC, Intel Xeon).", "r²SCAN relaxation in our DFT code (198 atoms): 1,487 s on 60 vCPUs (AMD EPYC).", "r²SCAN relaxation of the bulk contact, strained and unstrained, in our DFT code, 3 runs (2 atoms): 153 to 219 s each on 4 vCPUs (AMD EPYC, Intel Xeon)."]}